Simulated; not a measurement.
{"formula": "GdI2", "space_group": "R3m", "property": "effective masses", "method": {"name": "r²SCAN+rVV10 without spin–orbit coupling or phonons, as the bare bands' conductivity masses, averaged over each edge's carriers at 300 K", "program": "The DFT code and BoltzTraP2 26.3.1"}, "notes": ["A carrier's mass is the harmonic mean over directions.", "The distance to the next band is the least at one k-point, among the states within 0.1 eV of the edge.", "A density-of-states mass is that of one band with both spins which would hold as many carriers.", "Spin–orbit coupling on its heavy atoms can change the masses markedly.", "The moments are held in their order, which a real crystal may have lost at 300 K. Another order, even of nearly the same energy, can halve or double a heavy mass.", "Values are capped at 50 mₑ. A heavier mass is only rough, and the interpolation's noise can make it far too light.", "Coordinates of k are in the reciprocal axes of the conventional cell.", "The remaining notes are on the crystal's structure and ground state.", "With spin–orbit coupling a gap in r²SCAN+rVV10 is usually too narrow, so it needn't be nearer the real one than the gap without.", "r²SCAN+rVV10 can choose the wrong magnetic order, or give one to a crystal that really has none."], "caution": "Some of these results are doubtful; see the notes after them.", "structure": {"cell": {"a": 4.084, "c": 22.709}, "sites": [["Gd", "3a", 0, 0, 0], ["I", "3a", 0, 0, 0.2431], ["I", "3a", 0, 0, 0.4237]], "relaxed_in": "r²SCAN+rVV10", "starting_structure": "a calculated one from the Alexandria database"}, "values": {"electron_mass_mₑ": 31, "electron_masses_by_direction_mₑ": {"in the ab plane": 23, "along c": "over 50"}, "electron_density_of_states_mass_mₑ": 21, "effective_density_of_conduction_states_at_300_K_per_cm3": 2.5e+21, "conduction_bottom_at": "near k = (0, 0.43, 0.47)", "distance_to_the_next_conduction_band_of_its_spin_eV": 0.01, "distance_to_the_conduction_bottom_of_the_other_spin_eV": 0.35, "hole_mass_mₑ": 0.61, "hole_masses_by_direction_mₑ": {"in the ab plane": 0.55, "along c": 0.77}, "hole_density_of_states_mass_mₑ": 0.38, "effective_density_of_valence_states_at_300_K_per_cm3": 5.8e+18, "valence_top_at": "zone-boundary point k = (0, 0, 1.5)", "distance_to_the_next_valence_band_of_its_spin_eV": 2.83, "distance_to_the_valence_top_of_the_other_spin_eV": 2.95}, "ground_state": {"method": "r²SCAN+rVV10", "program": "dft", "energy_above_hull_meV_per_atom": 0, "magnetic_order": "ferromagnetic", "kind_of_order_is_decided_in_this_method": false}, "notes_on_the_results": {"notes": ["Electrons, whose edge lies at a point near k = (0, 0.43, 0.47): 22.6 mₑ in the ab plane and 110 along c, with a harmonic mean of 30.7. Their density-of-states mass, that of one band with both spins which would hold as many carriers as all their valleys do, is 21.4 mₑ. At the edge's own wavevector, the next band of its spin lies 0.08 eV higher. Among the states within 0.1 eV of the edge, that vertical distance falls to about 0.01 eV. The other spin's edge lies about 0.35 eV higher.", "HSE06 puts the conduction bottom at zone-boundary point k = (0, 0.5, 1), so the electrons' masses may differ from these.", "The remaining notes are on the crystal's structure and ground state.", "The magnetic order is undecided, since the lowest states are too close to rank with confidence.", "The gap depends on the order: in r²SCAN+rVV10 and on the same k-points, another state, with opposed spins and no net moment, has a gap that is 0.31 eV wider.", "At its size, the gap in r²SCAN+rVV10 is typically 20 to 40% too narrow, by our tests, and can be under half the real one."], "on_the_method": {"known_error": "We have no test on magnets or on bands as narrow as its electrons', whose masses depend strongly on the functional, and whose real carriers often hop as small polarons."}}, "run_times": {"this_property": ["r²SCAN+rVV10 single point with band energies, 3 runs (3 atoms, 392 k-points, spin-polarised): from 21 s (bands at 1 k-point) to 29 s (bands at 58 k-points) on 4 vCPUs (Intel Xeon), summing to 78 s.", "r²SCAN+rVV10 single point with band energies, 3 runs (3 atoms, 392 k-points, spin-polarised): from 16 s (bands at 221 k-points) to 30 s (bands at 320 k-points) on 16 vCPUs (Intel Xeon), summing to 67 s.", "BoltzTraP2, band interpolation and Boltzmann transport (3 atoms, 10 bands, 319 irreducible k-points): 11 s on 4 vCPUs (Intel Xeon).", "Together these used 24 vCPU-minutes."]}}